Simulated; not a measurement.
{"conductor": "MoSi2 (C11b)", "boundary": "(3 3 10)[1-10] symmetric tilt boundary", "disorientation_deg": 88, "series": ["The resistance of grain boundaries in MoSi2 (C11b): symmetric tilt about [1-10]", "The resistance of the (3 3 10)[1-10] symmetric tilt boundary in C11b conductors"], "method": "Landauer transmission at zero bias between two semi-infinite perfect crystals, from plane-wave PAW DFT in our DFT code, in r²SCAN, PBEsol and LAK (the meta-GGA of Lebeda, Aschebrock and Kümmel), all on one structure. The junction's potential comes from a slab of 382 atoms, with about 25 Å or more of each crystal, k-points that span 57 Å or more, Fermi–Dirac occupations at 300 K and no search for lower electronic states. Each crystal's potential comes from a bulk run of its own. The plane waves fade out smoothly around 450 eV in r²SCAN, 300 eV in PBEsol and 570 eV in LAK. The conductance per area, G, is averaged over the electrons' energies at 300 K, with the atoms at rest, and is summed over 575 inequivalent k-points in r²SCAN, which the program refined. With G₁ and G₂ the perfect crystals' ballistic conductances, the specific resistance is 1/G − (1/G₁ + 1/G₂)/2, a formula that takes the arriving electrons' directions to be randomised. 1 fΩ m² is 10⁻¹⁵ Ω m². In r²SCAN, PBEsol and LAK we left out the program's second self-consistent run, at 300 K and on refined k-points.", "structure_found_by": "The clean boundary is flat, ordered and at 0 K. 3,396 trials on interatomic potentials, ranked by the learned potential PET-MAD, proposed its forms, at the crystal's own composition. r²SCAN relaxed the best in a periodic bicrystal, whose boundaries are about 13 Å apart, and this is the lowest that ended soundly, or the simplest that ties with it. It was then set between two perfect crystals at r²SCAN's lattice, which were held at the offset of that bicrystal's grains, and r²SCAN relaxed the 19 Å between them again, in a slab with about 7 Å or more of each.", "tests": "On 15 ordered grain boundaries in 11 conductors, 25 Å of each crystal in the slab changed the resistance by at most 0.5%. Relaxing a region about 10 Å thicker around each of those boundaries changed its resistance by at most 2%. As a second code, SIESTA with TBtrans repeated 200 of our smaller ordered boundaries in PBEsol, on the same structures and by the same formula. Of those, 95 had a guest, and 183 were drawn at random. It gave no result on 2 more. Our DFT code's whole resistance differed from SIESTA's by a median 1.3%, and by at most 20%.", "lab_check": "We found no usable measurement of the resistance of a boundary or fault in such a compound. On elemental metals' clean boundaries this method missed its lab check, as in earlier studies, since real polycrystals resisted up to several times as much.", "doubts": ["Some of these results are doubtful; see the notes after them."], "results": {"r²SCAN": {"specific_resistance_fOhm_m2": 15.9, "conductance_per_fOhm_m2": 0.04297, "perfect_crystal's_ballistic_conductance_per_fOhm_m2": 0.136, "percent_of_channels_reflected": 68.3, "program's_estimate_of_the_k_sum's_error_in_the_conductance_percent": 0.7}, "PBEsol": {"specific_resistance_fOhm_m2": 14.2, "conductance_per_fOhm_m2": 0.04817, "perfect_crystal's_ballistic_conductance_per_fOhm_m2": 0.152, "percent_of_channels_reflected": 68.3, "program's_estimate_of_the_k_sum's_error_in_the_conductance_percent": 0.8}, "LAK": {"specific_resistance_fOhm_m2": 18.2, "conductance_per_fOhm_m2": 0.03766, "perfect_crystal's_ballistic_conductance_per_fOhm_m2": 0.12, "percent_of_channels_reflected": 68.6, "program's_estimate_of_the_k_sum's_error_in_the_conductance_percent": 0.7}}, "range_across_methods_as_percent_of_their_mean": 24.9, "resistivity_that_one_such_boundary_across_a_line_every_10_nm_would_add_uOhm_cm": {"r²SCAN": 159, "PBEsol": 142, "LAK": 182}, "copper_calculated_likewise": {"boundary": "Σ5 (210)[001] symmetric tilt boundary", "specific_resistance_fOhm_m2": {"r²SCAN": 0.142, "PBEsol": 0.14, "LAK": 0.146}, "this_boundary's_over_that": {"r²SCAN": 110, "PBEsol": 100, "LAK": 120}}, "the_boundary": {"about": "In r²SCAN, for the clean boundary in the periodic bicrystal. A bond joins unlike atoms within 3.28 Å. An atom is disturbed if its neighbours lie, as a root mean square, over a tenth of the shortest bond from their places in either grain.", "lattice_constants_A": [3.202, 3.202, 7.818], "energy_J_m2": 2.163, "excess_volume_A3_per_A2": 0.26, "repeat's_area_A2": 73.8, "the_boundary's_plane_is": "no mirror or glide plane", "disturbed_atoms_per_nm2": 40.6, "net_bonds_missing_per_nm2": 13.5, "shortest_distances_A": {"bicrystal": {"Mo–Mo": 2.95, "Mo–Si": 2.42, "Si–Si": 2.3}, "bulk": {"Mo–Mo": 3.2, "Mo–Si": 2.6, "Si–Si": 2.58}}}, "its_electrons": {"method": "r²SCAN", "percent_reflected_at_0.15_eV_below_the_Fermi_level_at_it_and_0.15_eV_above": [68, 69, 63], "least_and_most_Bader_charge_e": {"between_the_crystals": {"Mo": [0.11, 0.27], "Si": [-0.29, -0.01]}, "in_the_lower_crystal": {"Si": -0.08, "Mo": 0.15}}}, "structure": {"repeat_in_the_plane_A": [[4.528, 0.0, 0.0], [0.0, 16.2994, 0.0]], "lower_crystal": {"fills_the_heights_below_A": 3.563, "vectors_A": [[-4.528, 0.0, 0.0], [0.0, -16.2994, 0.0], [2.264, 5.9572, 0.543]], "atoms_A": [["Mo", 1.622, 15.823, 4.744], ["Si", 1.622, 13.937, 6.565], ["Si", 1.622, 12.084, 8.354]]}, "atoms_between_A": [["Mo", 1.623, 3.9, 3.666], ["Si", 3.888, 0.444, 3.846], ["Si", 1.623, 13.318, 4.007], ["Mo", 3.885, 9.862, 4.206], ["Si", 1.622, 6.403, 4.387], ["Si", 3.888, 2.972, 4.549], ["Mo", 1.624, 15.818, 4.756], ["Si", 3.887, 12.366, 4.941], ["Si", 1.62, 8.932, 5.091], ["Mo", 3.886, 5.471, 5.289], ["Si", 1.625, 2.014, 5.479], ["Si", 3.889, 14.886, 5.645], ["Mo", 1.622, 11.437, 5.831], ["Si", 3.882, 7.972, 6.008], ["Si", 1.623, 4.548, 6.182], ["Mo", 3.892, 1.084, 6.382], ["Si", 1.627, 13.925, 6.576], ["Si", 3.884, 10.503, 6.715], ["Mo", 1.615, 7.039, 6.91], ["Si", 3.889, 3.59, 7.107], ["Si", 1.629, 0.146, 7.275], ["Mo", 3.89, 13.012, 7.47], ["Si", 1.623, 9.562, 7.656], ["Si", 3.879, 6.121, 7.802], ["Mo", 1.629, 2.661, 8.006], ["Si", 3.895, 15.491, 8.234], ["Si", 1.624, 12.073, 8.363], ["Mo", 3.878, 8.61, 8.515], ["Si", 1.615, 5.169, 8.75], ["Si", 3.901, 1.7, 8.855], ["Mo", 1.628, 14.561, 9.131], ["Si", 3.892, 11.13, 9.282], ["Si", 1.606, 7.69, 9.422], ["Mo", 3.878, 4.23, 9.659], ["Si", 1.639, 0.791, 9.83], ["Si", 3.879, 13.625, 10.027], ["Mo", 1.62, 10.173, 10.122], ["Si", 3.827, 6.745, 10.341], ["Si", 1.633, 3.337, 10.535], ["Mo", 3.939, 16.138, 10.751], ["Si", 1.645, 12.571, 10.911], ["Si", 3.953, 9.239, 10.967], ["Mo", 1.538, 5.812, 11.269], ["Si", 3.898, 2.308, 11.26], ["Si", 1.681, 15.313, 11.597], ["Mo", 3.882, 11.735, 11.835], ["Si", 1.501, 8.248, 11.994], ["Si", 3.782, 4.979, 12.22], ["Mo", 1.663, 1.499, 12.314], ["Si", 4.422, 14.1, 12.584], ["Mo", 3.864, 7.427, 12.796], ["Si", 1.173, 3.852, 13.008], ["Si", 2.844, 9.788, 13.045], ["Si", 3.948, 1.638, 13.534], ["Si", 1.091, 12.002, 13.572], ["Mo", 2.928, 15.577, 13.784], ["Si", 2.37, 5.951, 13.996], ["Mo", 0.601, 9.649, 14.265], ["Si", 3.01, 13.128, 14.36], ["Si", 0.763, 0.099, 14.585], ["Mo", 2.91, 3.585, 14.744], ["Si", 0.583, 7.163, 14.983], ["Si", 2.894, 10.457, 15.32], ["Mo", 0.726, 13.961, 15.31], ["Si", 2.839, 1.089, 15.613], ["Si", 0.619, 4.421, 15.669], ["Mo", 2.853, 7.988, 15.829], ["Si", 0.631, 11.487, 16.045], ["Si", 2.965, 14.895, 16.238], ["Mo", 0.644, 2.024, 16.458], ["Si", 2.913, 5.476, 16.553], ["Si", 0.625, 8.941, 16.749], ["Mo", 2.914, 12.38, 16.921], ["Si", 0.658, 15.84, 17.158], ["Si", 2.9, 2.98, 17.298], ["Mo", 0.636, 6.412, 17.449], ["Si", 2.891, 9.85, 17.724], ["Si", 0.649, 13.318, 17.829], ["Mo", 2.914, 0.46, 18.065], ["Si", 0.64, 3.923, 18.217], ["Si", 2.897, 7.342, 18.346], ["Mo", 0.635, 10.811, 18.574], ["Si", 2.913, 14.271, 18.777], ["Si", 0.641, 1.412, 18.923], ["Mo", 2.902, 4.862, 19.109], ["Si", 0.635, 8.296, 19.305], ["Si", 2.903, 11.74, 19.473], ["Mo", 0.649, 15.189, 19.67], ["Si", 2.908, 2.353, 19.865], ["Si", 0.637, 5.776, 20.004], ["Mo", 2.9, 9.234, 20.197], ["Si", 0.641, 12.698, 20.398], ["Si", 2.91, 16.122, 20.572], ["Mo", 0.642, 3.287, 20.749], ["Si", 2.903, 6.736, 20.935], ["Si", 0.639, 10.164, 21.101], ["Mo", 2.906, 13.621, 21.29], ["Si", 0.644, 0.783, 21.489], ["Si", 2.905, 4.216, 21.639], ["Mo", 0.64, 7.668, 21.824], ["Si", 2.904, 11.122, 22.031], ["Si", 0.642, 14.552, 22.193], ["Mo", 2.907, 1.713, 22.373], ["Si", 0.641, 5.168, 22.572], ["Si", 2.904, 8.593, 22.733], ["Mo", 0.641, 12.05, 22.913]], "upper_crystal": {"fills_the_heights_above_A": 23.017, "vectors_A": [[4.528, 0.0, 0.0], [0.0, 16.2994, 0.0], [-2.264, -5.9572, 0.543]], "atoms_A": [["Mo", 2.906, 0.476, 18.034], ["Si", 2.906, 2.362, 19.855], ["Si", 2.906, 4.215, 21.643]]}}, "notes_on_the_results": {"doubts": ["In r²SCAN, PBEsol and LAK: a crystal has few channels. ", "In the transmission's longer slab r²SCAN leaves a force of 0.19 eV/Å on a relaxed atom."]}, "run_times": ["r²SCAN relaxation between two leads, in our DFT code (184 atoms): 19 s on one H100.", "r²SCAN transmission in our DFT code (382 atoms): 778 s on one H100.", "PBEsol transmission in our DFT code (382 atoms): 608 s on one H100.", "LAK transmission in our DFT code (382 atoms): 933 s on one H100."]}